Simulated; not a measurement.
{"formula": "Zr3Fe8Ge", "space_group": "R3m", "property": "orbital make-up of the electronic states", "method": {"name": "r²SCAN, with Löwdin's projections of the states", "program": "our DFT code", "known_error": "In our tests on 61 crystals, our DFT code and VASP agreed within 0.05 eV on a centre and 1 point on a share nine times in ten, but another choice of orbitals often changes a share by 10 to 60% of itself, and typically moves a centre by 0.1 eV, or by 0.3 for an early metal's d and 0.7 for a metal's p."}, "notes": ["Our DFT code projects the states on free atoms' orbitals, made orthogonal by Löwdin's method, and our own script averages over energy, so counts and shares are approximate.", "A shell's centre is the mean energy of the middle 80% of its filled states, over all its element's atoms, and its marks are the means around their 10% and 90% points. Its count includes its share of the bonds, so a formally empty shell has one too.", "Energies are from the Fermi level, and states are counted down to −12 eV, or −17 for Zr 4d, Ge 4s and Ge 4p. A shell may have gaps between its marks, so its centre is a mean and needn't be a level. Weight in a distant band can pull a mark far out, and the centre too.", "Densities of states are of both spins, and are converged to about 5%, except beside narrow peaks and in dips. Those at the Fermi level are averaged over about 0.1 eV, so beside a steep edge they take in its tail.", "The rest of the states lies in shells that aren't named, such as most elements' outer s, or in no orbital, as between the atoms. Most metals' empty p shells aren't projected on, so their neighbours' counts and shares take in part of that weight.", "The remaining notes are on the crystal's structure and ground state.", "r²SCAN puts the magnetic metals Cr, Fe and Co too low in energy beside many of their compounds, so one that has been made can seem unstable, most of all where that element is among its competing phases.", "r²SCAN can give a metal moments that are too large, or that the real one lacks, and can choose the wrong order."], "values": {"filled_shells": {"Zr 4d": {"electrons_per_atom": 3.2, "centre_eV": -2.32, "lower_mark_eV": -4.6, "upper_mark_eV": -0.6}, "Fe 3d": {"electrons_per_atom": 6.8, "centre_eV": -2.43, "lower_mark_eV": -4.2, "upper_mark_eV": -0.8}, "Ge 4s": {"electrons_per_atom": 1.5, "centre_eV": -9.09, "lower_mark_eV": -10.0, "upper_mark_eV": -3.7}, "Ge 4p": {"electrons_per_atom": 3.2, "centre_eV": -3.58, "lower_mark_eV": -5.9, "upper_mark_eV": -0.7}}, "states_at_the_fermi_level_per_eV_per_atom": 0.38, "mean_states_per_eV_per_atom_in_ranges_from_the_fermi_level": {"−1.5 to 0 eV": 1.17, "−0.3 to 0 eV": 0.67, "0 to 0.3 eV": 0.44, "0 to 1.5 eV": 0.74}, "shares_at_the_fermi_level_percent": {"Fe 3d": 57, "Zr 4d": 19, "Ge 4p": 5, "the rest": 18}, "states_at_the_fermi_level_per_eV_per_atom_of_its_element": {"Zr 4d": 0.29, "Fe 3d": 0.32, "Ge 4s": 0.02, "Ge 4p": 0.24}}, "structure": {"cell": {"a": 4.965, "c": 24.267}, "sites": [["Zr", "3a", 0, 0, 0], ["Zr", "3a", 0, 0, 0.1279], ["Zr", "3a", 0, 0, 0.5075], ["Fe", "3a", 0, 0, 0.3151], ["Fe", "3a", 0, 0, 0.8154], ["Fe", "9b", 0.1668, 0.8332, 0.3982], ["Fe", "9b", 0.1674, 0.8326, 0.8989], ["Ge", "3a", 0, 0, 0.6305]], "relaxed_in": "r²SCAN", "starting_structure": "a calculated one from the Alexandria database"}, "ground_state": {"method": "r²SCAN", "program": "our DFT code", "energy_above_hull_meV_per_atom": 115, "magnetic_order": "ferrimagnetic"}, "notes_on_the_results": {"notes": ["Within 1.5 eV of the Fermi level the density of states, per eV and atom and averaged over about 0.1 eV, is highest (1.76) at −1.25 eV. Within 1.5 eV of the Fermi level it is lowest (0.37) at +0.05 eV."]}, "run_times": {"this_property": ["Our DFT code, r²SCAN single point with density of states (12 atoms, 9×9×9 k-mesh, 16×16×16 k-mesh for the density of states, spin-polarised): 4.5 min on 16 vCPUs (Intel Xeon)."]}}